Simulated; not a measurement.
{"formula": "Tl3At2Br", "space_group": "Immm", "property": "electric field gradients and quadrupole couplings", "method": {"name": "r²SCAN+rVV10", "program": "dft", "known_error": "In our tests on 74 crystals, 83 quadrupole couplings of various elements lay typically 10% from the measured ones, and within 25% four times in five, though small ones can be far off."}, "notes": ["The gradients are for atoms at rest. Vzz is the tensor's principal value of largest size. A coupling is the size of eQVzz/h, for the isotope's tabulated quadrupole moment Q (Stone, IAEA, INDC(NDS)-0833, 2021). A site's number counts its element's sites in the structure's order.", "Spin–orbit coupling is left out, which can move the gradients at and beside Tl and At. In our tests it moved some heavy elements' by next to nothing, and Bi's in Bi₂Se₃ by over half.", "We haven't compared a gradient at Tl1, Tl2 and At with measurement, so the known error doesn't cover it.", "The remaining notes are on the crystal's structure and ground state.", "Nearly all the compounds of At from which the hull is built are copies of like elements' compounds, so a missing competing phase is likelier than usual.", "Spin–orbit coupling, left out unless a result names it, is strong in At. In our r²SCAN tests it raised four astatides' formation energies by 0.2 eV per At atom, lowered KAtF₄'s by as much, and narrowed the astatides' gaps by up to 0.9 eV.", "Without spin–orbit coupling, the gap in r²SCAN+rVV10 of a halide of Tl or Pb is typically about 10% too narrow.", "With spin–orbit coupling a gap in r²SCAN+rVV10 is usually too narrow, so it needn't be nearer the real one than the gap without."], "caution": "Some of these results are doubtful; see the notes after them.", "values": {"sites": {"Tl1": {"Vzz_1e21_V_per_m2": 11.2, "asymmetry": 0.09}, "Tl2": {"Vzz_1e21_V_per_m2": -4.79, "asymmetry": 0.25}, "At": {"Vzz_1e21_V_per_m2": 2.95, "asymmetry": 0.97}, "Br": {"Vzz_1e21_V_per_m2": 2.05, "asymmetry": 0.65, "Vzz_axis": "along a", "isotope": "79Br", "quadrupole_coupling_size_MHz": 15.3, "highest_NQR_line_MHz": 8.18}}}, "structure": {"cell": {"a": 4.906, "b": 6.928, "c": 14.55}, "sites": [["Tl", "2a", 0, 0, 0], ["Tl", "4i", 0, 0, 0.3496], ["At", "4j", 0.5, 0, 0.1735], ["Br", "2d", 0.5, 0, 0.5]], "relaxed_in": "r²SCAN+rVV10", "starting_structure": "a guess, made by putting other elements into another crystal's structure, with its cell estimated from like compounds, by learned potentials and a fit to DFT's volumes"}, "ground_state": {"method": "r²SCAN+rVV10", "program": "dft", "energy_above_hull_meV_per_atom": 32, "magnetic_order": "none"}, "notes_on_the_results": {"notes": ["By Löwdin's projections, Br's p orbital along the axis of Vzz holds 1.76 electrons, and the two across it 1.80 each on average. These counts move charge from anions to cations, so they compare only between sites with like neighbours, and to about 0.03 electron. In our tests an imbalance of under 0.2 electron followed the gradient poorly.", "Where the asymmetry is near 1, Vzz's sign and axis say little."]}, "run_times": {"this_property": ["r²SCAN+rVV10 single point with electric field gradients (6 atoms, 160 k-points): 27 s on 4 vCPUs (Intel Xeon).", "r²SCAN+rVV10 single point (6 atoms, 160 k-points): 29 s on 4 vCPUs (Intel Xeon).", "Together these used 3.7 vCPU-minutes."]}}